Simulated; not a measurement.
{"formula": "TlBa2LaCu2O7", "space_group": "Pmm2", "property": "magnetic ground state among collinear orders", "method": {"name": "r²SCAN+U (U = 3 eV on Cu)", "program": "dft", "known_error": "It can choose the wrong order, or give one to a crystal that really has none, and on three antiferromagnets of divalent Cu in our tests, r²SCAN with a U made the strongest coupling 1.3 to 1.9 times the measured one. Its competing phases and elements may have used any of our builds. Put on one zero, their energies agreed within 0.13 meV per atom in nine of ten, but about one magnetic run in fifty ended in another state."}, "notes": ["The moments are spins alone, and a site's is that within a sphere whose radius is about 0.4 of its atom's shortest bond.", "The values with spin–orbit coupling rest on a further run, with no atom moved and the spins started along c. All the others leave it out.", "In our tests on ten oxides and oxychlorides of divalent Cu, the gap in r²SCAN with a U missed measured ones by 0.4 eV on average, and was from 1.0 too narrow to 0.4 too wide.", "Where Cu is beyond divalent, the gap and the moments can be false: r²SCAN with a U gave both to LaCuO₃, whose films are paramagnetic metals (Wang et al., arXiv:2504.07369, 2025)."], "caution": "Some of these results are doubtful; see the notes after them.", "structure": {"cell": {"a": 3.916, "b": 12.624, "c": 3.944}, "sites": [["Tl", "1a", 0, 0, 0], ["Ba", "2h", 0.5, 0.2043, 0.4399], ["La", "1d", 0.5, 0.5, 0.4404], ["Cu", "2g", 0, 0.3588, 0.9398], ["O", "1c", 0.5, 0, 0.3187], ["O", "2g", 0, 0.1652, 0.9215], ["O", "2g", 0, 0.3749, 0.4397], ["O", "2h", 0.5, 0.3757, 0.9414]], "relaxed_in": "r²SCAN+U (U = 3 eV on Cu)", "starting_structure": "a calculated one from the Materials Project"}, "values": {"magnetic_order": "antiferromagnetic", "kind_of_order_is_decided_in_this_method": true, "net_moment_μB_per_formula_unit": 0.0, "site_moments_μB": {"Cu": [0.58, -0.58]}, "with_spin_orbit": {"sizes_of_spin_moments_μB": {"Cu": 0.58}}, "without_it_on_the_same_k_points": {"sizes_of_spin_moments_μB": {"Cu": 0.58}}, "list_of_orders": [{"order": "the ground state's order (spins opposed in all of the Cu–Cu pairs at 3.57 Å, all at 3.92 Å, all at 3.95 Å and all at 9.06 Å)", "energy_meV_per_magnetic_atom": -159}, {"order": "spins opposed in all of the Cu–Cu pairs at 3.57 Å, all at 3.92 Å, all at 3.95 Å and none at 9.06 Å", "energy_meV_per_magnetic_atom": -159}, {"order": "spins opposed in none of the Cu–Cu pairs at 3.57 Å, all at 3.92 Å, all at 3.95 Å and all at 9.06 Å", "energy_meV_per_magnetic_atom": -156}, {"order": "spins opposed in none of the Cu–Cu pairs at 3.57 Å, all at 3.92 Å, all at 3.95 Å and none at 9.06 Å", "energy_meV_per_magnetic_atom": -156}, {"order": "parallel spins (0.4 μB on Cu)", "energy_meV_per_magnetic_atom": 0}]}, "ground_state": {"method": "r²SCAN+U", "program": "dft", "energy_above_hull_meV_per_atom": 0}, "notes_on_the_results": {"notes": ["By their coarse meshes of k-points, the list's energies can be several meV off.", "Spins are opposed in all of the Cu–Cu pairs at 3.57 Å and in all at 3.92 Å. The pairs that O bridges at over 140° are Cu–O–Cu at 3.92 Å (168°) and 3.94 Å (168°), all opposed.", "This is the lowest state found from 18 collinear starts. The list's distances and energies, per Cu, are from rougher runs with fewer k-points, on the structure relaxed from parallel spins. With the two compared states relaxed and with the full k-points, this state lies 163 meV per Cu below parallel spins. The list leaves out further states, from −81 up. In the list, the state at 0 is a metal.", "The electrons with a U may settle in several states, and this is the lowest that a search found in this cell."]}}